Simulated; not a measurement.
{"formula": "La2ZnCrO6", "space_group": "P-1", "property": "refractive index and optical absorption", "method": {"name": "r²SCAN+U by independent particles, moved to HSE06's gap, without excitons, local fields, phonons or spin–orbit coupling", "program": "dft", "known_error": "We have no test on magnets, and in our tests on 54 other crystals with direct gaps over 1.2 eV, it missed the refractive index measured below the gap by 3% on average."}, "notes": ["The onsets share the error of HSE06's gap. In our tests on 44 magnetic insulators of 3d metals, HSE06 missed the measured gap, mostly an edge of absorption, by 0.7 eV on average, and was usually too wide.", "The remaining notes are on the crystal's structure and ground state.", "r²SCAN+U can choose the wrong magnetic order, or give one to a crystal that really has none.", "With a U, an order of the d orbitals can distort a crystal far more than it really does."], "caution": "Some of these results are doubtful; see the notes after them.", "values": {"refractive_index_at_long_wavelengths": 2.25, "electronic_permittivity": 5.06, "refractive_index_at_589_nm": 2.35, "refractive_index_at_589_nm_by_polarisation": {"at 36° from c": 2.22, "at 22° from a": 2.38, "at 25° from b": 2.44}, "birefringence_at_long_wavelengths": 0.155, "birefringence_at_589_nm": 0.226, "abbe_number": null, "onset_of_direct_absorption_at_1_per_μm_eV": 2.55, "onset_above_band_gap_eV": 0.04, "onset_of_direct_absorption_at_10_per_μm_eV": 3.21, "direct_absorption_at_589_nm_per_μm": 0, "efficiency_of_an_ideal_solar_cell_0.5_μm_thick_by_direct_absorption_percent": 10.9}, "structure": {"cell": {"a": 5.457, "b": 5.508, "c": 5.512, "alpha": 60.28, "beta": 60.83, "gamma": 89.87}, "sites": [["La", "2i", 0.2424, 0.7419, 0.5067], ["Zn", "1a", 0, 0, 0], ["Cr", "1e", 0.5, 0.5, 0], ["O", "2i", 0.2102, 0.3031, 0.0087], ["O", "2i", 0.2218, 0.306, 0.4876], ["O", "2i", 0.3421, 0.817, 0.9246]], "relaxed_in": "r²SCAN+U (U = 1 eV on Cr)", "starting_structure": "a calculated one from the Alexandria database"}, "ground_state": {"method": "r²SCAN+U", "program": "dft", "energy_above_hull_meV_per_atom": 21, "magnetic_order": "antiferromagnetic", "kind_of_order_is_decided_in_this_method": false}, "notes_on_the_results": {"notes": ["Every transition is moved up by 1.53 eV, which makes the least direct gap 2.52 eV, as in HSE06. That is also its band gap.", "The transition across r²SCAN+U's least direct gap is weak: its Kane energy 2|p|²/m is 0.01 eV, as a mean over polarisations. No transition at that point up to 3.0 eV higher has a mean Kane energy of 1 eV.", "Some polarisation reaches 1 per μm at 2.52 eV, and at 3.38 eV all of them do, a spread of 0.86 eV. The first polarisation lies at 28° from b and the last nearly perpendicular to the ab plane, 84° apart.", "Up to 10 eV, the mean ε₂, smoothed, has peaks of 1.4 at 3.3 eV, 1.5 at 4.4 eV and 5.9 at 7.2 eV.", "The mean index rises by 0.1599 from 656 to 486 nm, for an Abbe number of 8.4, which doesn't count, since the crystal absorbs at or near those wavelengths.", "Sunlight (AM1.5G) offers 6.0 mA/cm² above the band gap of 2.51 eV, of which a film 500 nm thick on a mirror, with no reflection at its front, absorbs 5.4. With only the radiative loss of a perfect absorber with that gap, a film's efficiency would be 10.9%. That is as uncertain as the absorption near the edge.", "The shift exceeds the gap that it corrects, so the strength of the absorption near the edge is uncertain. Where that absorption is strong, the index is uncertain too, even at long wavelengths. In a magnet one shift for all transitions is crude, and those within an ion's own shell, which colour many such crystals, are missing. r²SCAN+U misplaces the f levels of La, so the transitions from or to them are unreliable.", "The remaining notes are on the crystal's structure and ground state.", "The crystal's relaxation began in space group R-3 with 10 atoms in the primitive cell, and didn't keep that symmetry.", "The magnetic order is undecided, since the lowest states are too close to rank with confidence.", "The gap depends on the order: in r²SCAN+U and on the same k-points, another state, with a net moment of 2.0 μB per formula unit, has a gap that is 0.21 eV narrower.", "In our tests on oxides of tetravalent or pentavalent Cr, so narrow a gap in r²SCAN with a U was typically a quarter of HSE06's. So it may be several times too narrow, though the only one that we could set against measurement was too wide."]}, "run_times": {"this_property": ["HSE06 single point with band energies (20 atoms, 32 k-points, bands at 2 k-points, spin-polarised): 62 s on 16 vCPUs (AMD EPYC).", "r²SCAN+U single point with independent-particle optics, 2 runs (20 atoms, 196 k-points, spin-polarised): 1.8 min (1 k-point for the optics, 84 empty bands) and 46 min (113 empty bands) on 16 vCPUs (AMD EPYC).", "Together these used 13 vCPU-hours."]}}